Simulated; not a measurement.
{"formula": "Ba2Ho(BO3)2Cl", "space_group": "P2_1/m", "property": "point defect", "of": {"defect": "Si on B's site", "site": ["B", "2e", 0.6232, 0.25, 0.2733]}, "method": {"name": "DD-RSH-CAM supercell at one k-point, with the atoms held where r²SCAN left them after a search in PBEsol, and corrected for its size", "program": "VASP 6.6.1, with our DFT code for the band gap and the permittivities, and pydefect 0.10.1 for the correction", "known_error": "Seventeen donors' levels were 0.19 eV from measured ones on average, but the six deeper than 0.1 eV were 0.4 off and the worst 1.7."}, "notes": ["Only the nearest neighbours are listed, so longer bonds may be left out.", "The remaining notes are on the crystal's structure and ground state.", "Ho is calculated as trivalent, with its 4f electrons held in the core, so their moment and levels are left out. Its PAW file is pslibrary's, regenerated with an added f projector that was set by agreement with VASP.", "The gap in r²SCAN is usually too narrow, but the 4f levels that are left out, above all Pr's and Tb's, can really lie inside a wide gap, and make the real one narrower still."], "caution": "Some of these results are doubtful; see the notes after them.", "values": {"host_band_gap_eV": 7.8, "stable_charges": [1, 0, -1], "transition_levels": [{"charges": "+1/0", "above_valence_band_eV": 5.75, "below_conduction_band_eV": 2.05}, {"charges": "0/-1", "above_valence_band_eV": 5.81, "below_conduction_band_eV": 1.99}]}, "structure": {"cell": {"a": 6.412, "b": 5.297, "c": 11.283, "beta": 96.17}, "sites": [["Ba", "2e", 0.0915, 0.25, 0.205], ["Ba", "2e", 0.3433, 0.25, 0.5757], ["Ho", "2e", 0.3484, 0.25, 0.9138], ["B", "2e", 0.6232, 0.25, 0.2733], ["B", "2e", 0.7898, 0.25, 0.9278], ["O", "2e", 0.4761, 0.25, 0.3531], ["O", "2e", 0.9938, 0.25, 0.9075], ["O", "4f", 0.2921, 0.5272, 0.764], ["O", "4f", 0.3255, 0.5303, 0.0649], ["Cl", "2e", 0.8513, 0.25, 0.5869]], "relaxed_in": "r²SCAN", "starting_structure": "a measured one from the Crystallography Open Database"}, "ground_state": {"method": "r²SCAN", "program": "our DFT code", "energy_above_hull_meV_per_atom": 0, "magnetic_order_without_4f_moments": "none"}, "notes_on_the_results": {"notes": ["Charges from +1 to −1 were calculated, in a supercell of 96 atoms whose images lie 12.4 Å apart. There, at one mean-value k-point, away from Γ, VASP relaxed 13 defect structures with PBEsol, and then, with r²SCAN, the best at each charge that the defect held. A relaxation stops, often at its first step in the second functional, once it is predicted to gain under 4 meV more in the first or 8 meV in the second, and that gain is counted. One that runs out of steps may have up to 50 meV left. The size correction (after Kumagai and Oba) uses a static permittivity of 9.4 to 12.7 by axis. Of two sites it is on the one that is lowest at a charge of +1, by 0.69 eV in PBEsol. Its other charges were started only there, and on another site its levels may differ.", "VASP then ran DD-RSH-CAM on three of the defect's structures and on the perfect cell, with the atoms held. Those are the states that were stable in r²SCAN or might become so, and the hybrid hasn't tested any other charge. The valence-band top is the perfect cell's highest level, moved by r²SCAN's step from its k-point to the true top, and the gap of 7.8 eV is DD-RSH-CAM's by our DFT code. The 4f electrons of Ho are held in the core, so any band edge, level or trapping that they would bring is left out. DD-RSH-CAM's share of exact exchange falls from 100% at short range to 32% at long range, which is the inverse of the crystal's electronic permittivity, and is half way between at 0.3 Å.", "As the Fermi level rises through the gap, the defect's charge goes from +1 to 0, then −1. (+1/0) lies 5.75 eV above the valence-band top and 2.05 eV below the conduction-band bottom. (0/−1) lies 5.81 eV above the valence-band top and 1.99 eV below the conduction-band bottom.", "Counting from the valence-band top, the study from r²SCAN's energies, in HSE06's gap of 5.8 eV, has (+1/0) at 4.29 eV; (0/−1) at 4.37 eV. That puts (+1/0) 1.53 eV and (0/−1) 1.45 eV below HSE06's conduction-band bottom.", "At a charge of +1, it has 4 O at 1.60 to 1.78 Å, where B had 3 O at 1.38 Å, and lies 0.7 Å off the site, and one O atom has moved 0.8 Å towards the defect's site. At a charge of 0, with one unpaired electron and 42% of the atoms' spin on one Si, it has 3 O at 1.62 Å, where B had 3 O at 1.38 Å, and lies 0.4 Å off the site. At a charge of −1, it has 3 O at 1.67 to 1.70 Å, where B had 3 O at 1.38 Å, and lies 0.5 Å off the site, and one O atom has moved 0.9 Å off its site.", "At a charge of −1, DD-RSH-CAM leaves a force of 0.9 eV/Å, net of any in the perfect cell, on an atom, so that state might gain up to some tenths of an eV by relaxing.", "The charge 0 is stable by only 0.03 eV, which is within this method's error, so it may not be stable at all. In our tests on nine oxides of Zn, Cd or main-group metals, DD-RSH-CAM's gap was always wider than the measured one, by 0.7 eV on average. So this gap may be too wide, and levels may lie nearer one edge or both than is given."]}, "run_times": {"this_property": ["Our DFT code, r²SCAN DFPT permittivity and Born charges with their ground state (24 atoms, 24 k-points): 2.0 min on 16 vCPUs (AMD EPYC).", "Our DFT code, RPA@r²SCAN dielectric matrix at one q-point with its ground state (24 atoms, 2 k-points, 1,590 empty bands, 150 eV screening cutoff): 95 s on 16 vCPUs (Intel Xeon).", "Our DFT code, DD-RSH-CAM single point (24 atoms, 18 k-points): 90 s on 16 vCPUs (Intel Xeon).", "Our DFT code, DD-RSH-CAM's screened stand-in single point with band energies (24 atoms, 18 k-points, bands at 1 k-point): 2.6 min on 16 vCPUs (Intel Xeon).", "Our DFT code, r²SCAN single point (24 atoms, 24 k-points): 29 s on 4 vCPUs (Intel Xeon).", "Our DFT code, HSE06 single point with band energies (24 atoms, 18 k-points, bands at 1 k-point): 70 s on 16 vCPUs (AMD EPYC).", "Our DFT code, r²SCAN single point with band energies (24 atoms, 64 k-points, bands at 4 k-points): 10 s on 16 vCPUs (AMD EPYC).", "Our DFT code, r²SCAN DFPT Γ-point phonons, permittivity and Born charges with their ground state (24 atoms, 24 k-points): 9.2 min on 16 vCPUs (AMD EPYC).", "pydefect, finite-size charge corrections, 13 runs: 2 to 5 s each on 4 vCPUs, summing to 33 s.", "Its runs, timed or not, include those on the perfect crystal, and the semilocal search for the defect's structures."]}}